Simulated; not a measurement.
{"property": "migration barrier of a dopant or an impurity", "host": "CoSi2", "host_structure": "fluorite-type", "guest": "B", "defect": "B on a site of Si, paired with a vacancy of Si", "definition": "The highest point of the lowest path that was found on which the guest can travel without end in at least one direction, counted from the defect's lowest form (a form is a relaxed local minimum). As for diffusion in equilibrium, the path needn't pass through that form, though a guest that starts there has to get out of it first. Only paths on which the vacancy stays within 3.8 Å of the guest's site count, so the path has any way that the vacancy needs round the guest as well as their exchange. At most one host atom may be on a site of another element, and it has to stay near the guest. It leaves out the energy to form the vacancy.", "method": "Plane-wave PAW DFT in our DFT code, on the host's r²SCAN lattice, with the supercell fixed and all atoms free. Forms were relaxed from many starts and joined by climbing-image elastic bands, in r²SCAN at 420 eV, in 96 sites with 2×2×2 k-points. In all it took 23 relaxations and 52 bands in r²SCAN. r²SCAN's barrier is from single points on the deciding structures, at 520 eV with 5×5×5 k-points. It has no spin polarisation. There is no zero-point, thermal, spin–orbit or added dispersion term.", "known_errors": "r²SCAN missed 10 measured activation energies of solutes in Cu and Al by 0.23 eV on average (at worst 0.56 too low). No other host was checked. The search can miss a lower form or path. A second one, with other random starts and twice the effort, moved 3 of 97 barriers by over 0.1 eV. VASP, on the same structures, came within 0.02 eV of 18 r²SCAN barriers of closed-shell defects in hosts with a gap, on average, and 0.11 at worst.", "migration_barrier_eV": {"r2SCAN": 1.42}, "r2SCAN_barrier_is_for_travel": "in all three dimensions", "highest_hop_in_which_the_guest_moves": {"top_over_the_lowest_form_eV": {"r2SCAN": 1.42}, "top_over_its_own_lower_end_in_r2SCAN_as_relaxed_eV": 1.34}, "directions": {"about": "These are r²SCAN's as relaxed, and those by extent count from form A. Directions and planes are in the conventional cell, and stand for their equivalents, which together may span more dimensions than one path does. All but the lowest had a lighter search, and so are upper bounds.", "r2SCAN_barriers_by_extent_of_travel_eV": {"in all three dimensions": 1.38}}, "path": {"about": "Structures and energies here are r²SCAN's as relaxed, before the final single points, and energies count from form A. A letter stands for all of a form's copies by symmetry, and a hop may be taken either way. Up to five of the lowest forms are listed, with those on the path. Other atoms than those named may lie well off their sites.", "forms": {"A": {"r2SCAN_energy_eV": 0.0, "is": "B 0.5 Å from a site of Si, with a site of Si empty 2.7 Å from its own. Nearest to the guest are 4 Co at 1.99 to 2.12 Å and 3 Si at 2.29 to 2.45 Å."}, "B": {"r2SCAN_energy_eV": 0.15, "is": "B 0.6 Å from a site of Si, with a site of Si empty 3.8 Å from its own. Nearest to the guest are 4 Co at 2.01 to 2.09 Å and 3 Si at 2.27 Å."}, "C": {"r2SCAN_energy_eV": 0.18, "is": "B 0.5 Å from a site of Si, with a site of Si empty 2.7 Å from its own. Nearest to the guest are 4 Co at 1.93 to 2.07 Å and 2 Si at 2.26 Å."}, "D": {"r2SCAN_energy_eV": 0.3, "is": "B 0.7 Å from a site of Si, with a site of Si empty 3.8 Å from its own. Nearest to the guest are 4 Co at 1.97 to 2.02 Å and 3 Si at 2.33 to 2.38 Å."}, "E": {"r2SCAN_energy_eV": 0.4, "is": "B 0.5 Å from a site of Si, with a site of Si empty 3.8 Å from its own. Nearest to the guest are 4 Co at 1.97 to 2.10 Å and 3 Si at 2.28 to 2.35 Å."}}, "hops": [{"hop": 1, "between": ["A", "D"], "largest_moves": "Si by 2.7 Å and B by 0.7 Å", "r2SCAN_energies_along_it_eV": [0.0, 0.22, 0.25, 0.6, 1.07, 1.38, 1.11, 0.51, 0.3], "is_the_highest": true}, {"hop": 2, "between": ["A", "A"], "largest_moves": "B by 3.0 Å", "r2SCAN_energies_along_it_eV": [0.0, 0.12, 0.48, 1.17, 1.34, 1.08, 0.47, 0.12, 0.0]}, {"hop": 3, "between": ["A", "A"], "largest_moves": "B by 0.9 Å", "r2SCAN_energies_along_it_eV": [0.0, 0.19, 0.2, 0.24, 0.0]}], "a_sequence_of_hops_that_repeats": [1, 1, 2, 3], "at_the_highest_saddle": "Nearest to the guest are 4 Co at 1.94 to 2.04 Å and 3 Si at 2.26 to 2.42 Å."}, "r2SCAN_as_relaxed_by_sites_in_the_supercell_eV": {"96": 1.38}, "structures": {"about": "The cells are the host's r²SCAN ones. The atoms are those within 4.5 Å of the guest, in Å from it, as r²SCAN relaxed them. The saddle needn't lie beside the lowest form.", "space_group": "Fm-3m (225)", "conventional_cell_ang": [[5.315, 0.0, 0.0], [0.0, 5.315, 0.0], [0.0, 0.0, 5.315]], "supercell_ang": [[0.0, -10.63, 0.0], [-10.63, 0.0, 0.0], [0.0, 0.0, -10.63]], "lowest_form": ["B 0.00 0.00 0.00", "Co -1.10 -1.10 -1.23", "Co 1.41 -0.67 1.40", "Co -0.67 1.41 1.40", "Co 1.40 1.40 -0.76", "Si 0.28 -2.27 0.15", "Si -2.27 0.28 0.15", "Si 0.27 0.27 -2.42", "Si 3.09 0.30 0.21", "Si 0.30 3.09 0.21", "Si -2.39 -2.39 0.14", "Si 0.28 -2.38 -2.53", "Si -2.38 0.28 -2.53", "Si 0.33 -2.31 2.76", "Si -2.31 0.33 2.76", "Si 2.89 -2.27 0.19", "Si -2.27 2.89 0.19", "Si 2.90 0.31 -2.40", "Si 0.31 2.90 -2.40", "Co -1.01 -3.65 1.48", "Co -3.65 -1.01 1.48", "Si 2.99 0.33 2.81", "Si 0.33 2.99 2.81", "Co 1.63 -3.63 -1.15", "Co -3.63 1.63 -1.15", "Si 2.96 2.96 0.20", "Co -0.89 -0.89 4.04", "Co 1.64 -1.01 -3.77", "Co -1.01 1.64 -3.77", "Si -2.40 -2.40 -2.56", "Si -2.31 -2.31 2.81"], "highest_saddle": ["B 0.00 0.00 0.00", "Co 1.20 -1.21 0.93", "Co -0.82 -1.62 -0.87", "Co -0.69 0.82 1.72", "Co 1.66 0.88 -0.79", "Si -2.20 -0.32 0.38", "Si 0.41 -0.31 -2.27", "Si 0.41 2.35 0.39", "Si -2.18 2.29 0.43", "Si 0.37 -3.17 0.27", "Si -2.22 -0.33 -2.29", "Si 3.19 -0.34 0.39", "Si 0.44 2.32 -2.26", "Si 1.56 -0.73 3.00", "Si -2.23 -3.01 0.36", "Si -2.23 -0.31 3.02", "Co -3.54 0.99 -0.90", "Si 0.43 -3.00 -2.30", "Si 3.10 -0.32 -2.22", "Co -0.87 1.00 -3.61", "Co -0.90 3.64 -0.95", "Si 0.48 2.32 3.06", "Si 3.09 2.31 0.42", "Si -2.23 2.32 -2.28", "Si 0.45 -3.00 2.92", "Si 3.01 -2.95 0.32", "Co -3.51 -1.66 1.71", "Co 1.77 -1.65 -3.53", "Si -2.21 -2.95 -2.28", "Si -2.16 2.29 3.03", "Co 1.77 3.67 1.70", "Si 3.06 2.30 -2.21", "Co -0.64 -1.50 4.19"]}, "warnings_in_any_run_including_those_set_aside": {"cutoff_below_recommended": "The cutoff of 420 eV is below the recommended 500 eV.", "neb_end_point": "The last end point is at least 1.170 eV higher than another geometry on the same side of the energy maximum, so the barrier from this end point is underestimated."}, "run_times": ["a stretch of the search, which is many r²SCAN relaxations and elastic bands, in our DFT code, 4 runs (95 atoms): 463 to 7,118 s each on 16 vCPUs (AMD EPYC).", "r²SCAN single point, at the higher cutoff and on the finer mesh, in our DFT code, 5 runs (95 atoms): 256 to 516 s each on 16 vCPUs (AMD EPYC)."]}